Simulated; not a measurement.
{"formula": "FeSb3(PO4)4", "space_group": "Pm", "property": "orbital make-up of the electronic states", "method": {"name": "r²SCAN+U (U = 2.5 eV on Fe), with Löwdin's projections of the states", "program": "our DFT code", "known_error": "In our tests on eleven compounds of Cr to Ni, VASP's U, which acts on other orbitals than our DFT code's, gave the d states 1 to 9 points more of the valence edge, in one made the lowest empty state another band's, and moved the d states' centre up by up to 0.4 eV and the anion's p down by up to 0.6 in the five where those were compared, while another choice of orbitals often changes a share by 10 to 60% of itself."}, "notes": ["Our DFT code projects the states on free atoms' orbitals, made orthogonal by Löwdin's method, and our own script averages over energy, so counts and shares are approximate.", "A shell's centre is the mean energy of the middle 80% of its filled states, over all its element's atoms, and its marks are the means around their 10% and 90% points. Its count includes its share of the bonds, so a formally empty shell has one too.", "What a shell has below the lowest energy that is counted, as in the 2s bands of N, O and F, is left out, so its count can be short.", "Energies are from the valence-band top, and states are counted down to −12 eV, or −17 for Sb 5s. A shell may have gaps between its marks, so its centre is a mean and needn't be a level. Weight in a distant band can pull a mark far out, and the centre too.", "The U lowers the filled states of the shell that it acts on and raises the empty ones, so these figures depend on its size.", "The shares of the highest filled and the lowest empty state are means over any states that are degenerate with them. Those within 0.3 eV can differ, since a flatter band nearby can outweigh that state.", "The rest of the states lies in shells that aren't named, such as most elements' outer s, or in no orbital, as between the atoms. Most metals' empty p shells aren't projected on, so their neighbours' counts and shares take in part of that weight.", "These states are calculated without spin–orbit coupling, which would split Sb 5p.", "The remaining notes are on the crystal's structure and ground state.", "In our tests on oxides, the gap in r²SCAN with a U missed measured ones by 0.5 eV on average, and was about as often too wide as too narrow.", "r²SCAN+U can choose the wrong magnetic order, or give one to a crystal that really has none."], "values": {"filled_shells": {"Fe 3d": {"electrons_per_atom": 5.6, "centre_eV": -7.32, "lower_mark_eV": -8.8, "upper_mark_eV": -3.4}, "Sb 5s": {"electrons_per_atom": 1.7, "centre_eV": -6.48, "lower_mark_eV": -11.0, "upper_mark_eV": -0.8}, "Sb 5p": {"electrons_per_atom": 1.3, "centre_eV": -5.33, "lower_mark_eV": -8.5, "upper_mark_eV": -1.7}, "P 3p": {"electrons_per_atom": 1.1, "centre_eV": -6.37, "lower_mark_eV": -8.5, "upper_mark_eV": -3.8}, "O 2p": {"electrons_per_atom": 5.0, "centre_eV": -4.26, "lower_mark_eV": -8.2, "upper_mark_eV": -1.8}}, "shares_within_0.3_eV_of_the_valence_band_top_percent": {"O 2p": 61, "Sb 5s": 29, "Sb 5p": 4, "P 3p": 1, "the rest": 5}, "shares_within_0.3_eV_of_the_conduction_band_bottom_percent": {"Fe 3d": 86, "O 2p": 10, "Sb 5p": 1, "P 3p": 1, "the rest": 2}, "shares_of_the_highest_filled_state_percent": {"O 2p": 63, "Sb 5s": 29, "Sb 5p": 3, "the rest": 5}, "shares_of_the_lowest_empty_state_percent": {"Fe 3d": 88, "O 2p": 9, "Sb 5p": 1, "the rest": 2}}, "structure": {"cell": {"a": 4.979, "b": 6.547, "c": 9.931, "beta": 96.97}, "sites": [["Fe", "1a", 0.0132, 0, -0.0032], ["Sb", "1a", 0.0824, 0, 0.4424], ["Sb", "1b", 0.5879, 0.5, 0.1082], ["Sb", "1b", 0.6787, 0.5, 0.5931], ["P", "1a", 0.6054, 0, 0.1762], ["P", "1a", 0.6871, 0, 0.6853], ["P", "1b", 0.0245, 0.5, 0.8977], ["P", "1b", 0.0808, 0.5, 0.3726], ["O", "1a", 0.2979, 0, 0.1532], ["O", "1a", 0.6961, 0, 0.3295], ["O", "1a", 0.7706, 0, 0.8386], ["O", "1a", 0.9589, 0, 0.6219], ["O", "1b", 0.0159, 0.5, 0.742], ["O", "1b", 0.3848, 0.5, 0.3816], ["O", "1b", 0.7226, 0.5, 0.9277], ["O", "1b", 0.9664, 0.5, 0.2231], ["O", "2c", 0.163, 0.3041, 0.9584], ["O", "2c", 0.5227, 0.1895, 0.6388], ["O", "2c", 0.7339, 0.1785, 0.1039], ["O", "2c", 0.9657, 0.3198, 0.452]], "relaxed_in": "r²SCAN+U (U = 2.5 eV on Fe)", "starting_structure": "a calculated one from the Alexandria database"}, "ground_state": {"method": "r²SCAN+U", "program": "our DFT code", "energy_above_hull_meV_per_atom": 73, "magnetic_order": "antiferromagnetic"}, "run_times": {"this_property": ["Our DFT code, r²SCAN+U single point with density of states (48 atoms, 48 k-points, 384-point k-mesh for the density of states, spin-polarised): 6.5 min on 16 vCPUs (AMD EPYC)."]}}